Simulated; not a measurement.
{"subject": "a clean grain boundary", "material": "W (bcc)", "boundary": "Σ65 (970)[001] symmetric tilt boundary", "method": "Plane-wave PAW DFT in our DFT code, at 0 K, without vibrations or spin–orbit coupling. The cell is a periodic bicrystal of 114 atoms, with two equivalent boundaries about 16 Å apart. r²SCAN relaxed its atoms (to 0.01 eV/Å, from a shaken start in place of the program's test for saddles) and its third vector, with the other two held at r²SCAN's bulk lattice. The boundary's energy is the bicrystal's excess over the perfect crystal, on the same k-points in the plane. The work of separation is the energy to part one boundary into two faces in the same repeat, so it has no plastic work and no larger reconstruction. The faces are as the cut leaves them, and may keep part of the boundary. r²SCAN relaxed the faces on a coarser mesh, and their energy is on the bicrystal's. The values in PBEsol and RPBE are single points on r²SCAN's structures, scaled evenly to each method's own bulk volume. The bicrystal's mesh has 56 k-points, a Gaussian smearing of 0.15 eV is extrapolated to none, and the smooth cutoff's middle is 450 eV in r²SCAN, 450 eV in PBEsol and 450 eV in RPBE. The search for lower electronic states was on for these energies.", "search": "Potentials only proposed the structures. 1,624 trials, many with annealing, varied the grains' slide and the boundary's number of atoms, in repeats of up to 2 coincidence cells. Most ran on the learned potential NEP89, and the learned potential PET-MAD ranked the best. The first two searches, which were independent, ended on the same energy. r²SCAN relaxed 4 candidates, and this is the lowest that ended soundly, or the simplest within 0.003 J/m² plus 0.7% of it. The cut is the weakest that the potential found among 89 flat and wavy ones.", "lab_check": "This sort missed its lab check, of clean boundaries in metals. The median of three of our higher-energy boundaries stood for a polycrystal. The energies were measured hot, and ours are at 0 K. Works of separation are unchecked.", "our_tests": "These are of samples from all our crystals. Of 62 boundaries searched again, about three times as long and from other seeds, 4 fell by 3 to 5% in energy and no other by over 1%. In 30, grains 1.7 times as thick changed the energy by 1.3% on average (at most 6.5%), and the excess volume by 0.03 Å (10% of its mean). Relaxing 13 again, with no symmetry and the program's own tolerances and test for saddles, left 12 within 0.5%, while one grain of the other transformed. On six, VASP's r²SCAN was within 3% of our DFT code's in the work of separation, and in the energy within 4%, or 0.003 J/m² for a twin of 0.02.", "geometry": {"relation": "The upper grain is the lower one turned by 180° about the boundary's normal.", "disorientation_deg": 14.2, "lower_grain's_directions": {"x": "[001]", "y": "[7-90]"}, "r²SCAN_lattice_constants_A": [3.169, 3.169, 3.169], "in_series": ["symmetric tilt about [001], at 75.8° (the tilt angle, which is 0° on (100))"]}, "boundary_energy_J_m2": {"r²SCAN": 2.039, "PBEsol": 1.942, "RPBE": 1.825}, "work_of_separation_J_m2": {"r²SCAN": 5.52, "PBEsol": 5.66, "RPBE": 4.79}, "agreement": "The methods agree on the sign of the boundary's energy, and span 10% of r²SCAN's value. The methods agree on the sign of the work of separation, and span 16% of r²SCAN's value.", "r²SCAN_plain_faces": {"about": "r²SCAN relaxed the perfect crystal's slab, 14 Å thick or more and in its smallest repeat, at the flat cut on this plane that the potential found weakest. Where the grains' planes differ, it's the mean of their two slabs. The work to those faces is the work of that cleaving less the boundary's energy.", "work_of_cleaving_the_perfect_crystal_J_m2": 7.54, "work_of_separation_to_those_faces_J_m2": 5.5}, "r²SCAN_form": {"about": "A bond joins atoms within 3.83 Å. An atom is disturbed if its nearest shells, of twelve or more atoms, lie, as a root mean square, over a tenth of the shortest bond from their places in either grain. A hole's radius is the distance from its middle to the nearest nucleus. Counts are for one boundary.", "excess_volume_A3_per_A2": 0.17, "repeat_in_coincidence_cells": 1, "repeat's_area_A2": 57.3, "the_boundary's_plane_is": "no mirror or glide plane", "disturbed_atoms_per_nm2": 29.7, "net_bonds_missing_per_nm2": 1.7, "bonds_cut_in_separation_per_nm2": 55.9, "shortest_distances_A": {"bicrystal": {"W–W": 2.48}, "bulk": {"W–W": 2.74}}, "roomiest_hole's_radius_A": {"bicrystal": 2.04, "bulk": 1.77}}, "r²SCAN_sites": {"about": "The 12 most disturbed of the boundary's unlike sites, and then the bulk's.", "columns": ["element", "height_over_the_boundary_A", "in_each_repeat", "bonds", "shortest_bond_A", "mean_bond_A", "voronoi_volume_A3", "bader_charge_e"], "rows": [["W", 0.18, 1, 14, 2.5, 2.99, 15.9, -0.05], ["W", 0.2, 1, 15, 2.7, 3.11, 18.2, 0.08], ["W", -0.88, 1, 13, 2.48, 2.9, 15.7, -0.06], ["W", 1.23, 1, 13, 2.48, 2.9, 15.7, -0.06], ["W", -1.92, 1, 13, 2.5, 2.88, 15.5, -0.05], ["W", -1.2, 1, 15, 2.65, 3.09, 17.9, 0.07], ["W", 1.57, 1, 15, 2.64, 3.09, 17.9, 0.07], ["W", 2.27, 1, 13, 2.51, 2.88, 15.5, -0.05], ["W", 0.18, 1, 14, 2.7, 2.97, 16.5, -0.03], ["W", 0.18, 1, 14, 2.64, 2.92, 15.8, 0.01], ["W", -0.99, 1, 14, 2.65, 2.97, 16.5, -0.03], ["W", -2.4, 1, 14, 2.64, 2.99, 17.2, 0.04], ["W", "bulk", null, 14, 2.74, 2.93, 15.9, 0.0]]}, "r²SCAN_other_forms": [{"repeat_in_coincidence_cells": 1, "boundary_energy_J_m2": 2.12, "excess_volume_A3_per_A2": 0.19}, {"repeat_in_coincidence_cells": 2, "boundary_energy_J_m2": 2.228, "excess_volume_A3_per_A2": 0.22}], "r²SCAN_structure": {"about": "The relaxed bicrystal, in Cartesian Å. One boundary lies at z = 16.01, and the other at about 0.", "cell": [[3.169, 0.0, 0.0], [-1.584, 18.066, 0.0], [0.0, 0.0, 32.026]], "atoms": ["W 0.78 14.38 0.18", "W -0.80 16.64 0.18", "W 2.37 0.79 0.18", "W 0.77 2.99 0.20", "W 1.73 5.33 1.23", "W 0.09 7.58 1.29", "W 1.70 9.81 1.35", "W 0.22 11.99 1.57", "W -1.01 14.28 2.27", "W 0.62 16.53 2.40", "W 0.59 0.69 2.52", "W 2.08 2.85 2.77", "W 0.29 5.11 3.31", "W 1.82 7.38 3.51", "W 0.26 9.59 3.67", "W 1.92 11.77 3.94", "W 0.46 14.01 4.37", "W -1.07 16.27 4.61", "W 2.08 0.42 4.82", "W 0.44 2.61 5.08", "W 1.95 4.84 5.44", "W 0.32 7.09 5.71", "W 1.91 9.31 5.94", "W 0.36 11.51 6.21", "W -1.17 13.74 6.54", "W 0.46 15.98 6.82", "W 0.46 0.14 7.07", "W 2.02 2.35 7.33", "W 0.39 4.57 7.63", "W 1.94 6.81 7.92", "W 0.33 9.02 8.18", "W 1.93 11.24 8.45", "W 0.39 13.48 8.73", "W -1.15 15.70 9.04", "W 0.47 17.91 9.31", "W 0.46 2.07 9.56", "W 2.00 4.31 9.83", "W 0.36 6.54 10.16", "W 1.90 8.73 10.43", "W 0.31 10.96 10.66", "W 1.94 13.21 10.92", "W 0.44 15.44 11.30", "W -1.08 17.63 11.56", "W 2.10 1.77 11.76", "W 0.47 4.04 12.00", "W 1.92 6.28 12.43", "W 0.26 8.46 12.70", "W 1.81 10.67 12.86", "W 0.28 12.94 13.05", "W -1.08 15.20 13.61", "W 0.60 17.36 13.86", "W 0.63 1.52 13.97", "W 2.17 3.77 14.09", "W 0.21 6.07 14.82", "W 1.69 8.25 15.02", "W 0.08 10.48 15.08", "W 1.71 12.73 15.13", "W 0.80 3.68 16.19", "W 2.38 1.42 16.19", "W -0.78 17.28 16.20", "W 0.81 15.08 16.22", "W -0.14 12.73 17.24", "W 1.49 10.49 17.30", "W -0.12 8.26 17.36", "W 1.36 6.08 17.58", "W 2.60 3.78 18.28", "W 0.96 1.54 18.42", "W 0.99 17.38 18.53", "W -0.49 15.21 18.78", "W 1.30 12.96 19.32", "W -0.24 10.68 19.52", "W 1.32 8.48 19.69", "W -0.34 6.30 19.95", "W 1.12 4.06 20.38", "W 2.65 1.79 20.62", "W -0.50 17.65 20.83", "W 1.14 15.46 21.09", "W -0.36 13.23 21.46", "W 1.27 10.97 21.72", "W -0.32 8.75 21.96", "W 1.22 6.55 22.22", "W 2.75 4.33 22.55", "W 1.13 2.08 22.83", "W 1.12 17.93 23.08", "W -0.44 15.72 23.34", "W 1.19 13.49 23.65", "W -0.35 11.26 23.94", "W 1.25 9.04 24.20", "W -0.35 6.83 24.46", "W 1.19 4.59 24.75", "W 2.73 2.36 25.06", "W 1.12 0.16 25.32", "W 1.12 16.00 25.57", "W -0.42 13.76 25.84", "W 1.22 11.53 26.18", "W -0.32 9.33 26.44", "W 1.27 7.11 26.67", "W -0.36 4.86 26.93", "W 1.14 2.63 27.31", "W 2.67 0.44 27.57", "W -0.52 16.29 27.77", "W 1.12 14.02 28.01", "W -0.33 11.78 28.45", "W 1.33 9.61 28.71", "W -0.23 7.40 28.87", "W 1.30 5.13 29.06", "W 2.67 2.87 29.62", "W 0.98 0.70 29.87", "W 0.95 16.54 29.98", "W -0.58 14.30 30.11", "W 1.37 11.99 30.83", "W -0.11 9.81 31.03", "W 1.50 7.59 31.09", "W -0.13 5.34 31.15"]}, "run_times": ["search for the boundary's low forms, on the learned potential NEP89 (in LAMMPS) and the learned potential PET-MAD, 2 runs: 442 to 453 s each on 16 vCPUs (Intel Xeon).", "r²SCAN relaxation of the bulk, in our DFT code (1 atoms): 18 s on 16 vCPUs (AMD EPYC).", "r²SCAN relaxation of one form of the boundary, with single points of it and of the perfect crystal, in our DFT code, 3 runs (106 to 114 atoms): 505 to 2,366 s each on 16 vCPUs (AMD EPYC, Intel Xeon).", "r²SCAN relaxation of one form of the boundary, with single points of it and of the perfect crystal, in our DFT code (210 atoms): 4,576 s on 32 vCPUs (Intel Xeon).", "r²SCAN single points of the bicrystal and the perfect crystal, in our DFT code, 2 runs (106 to 114 atoms): 2,688 to 3,282 s each on 32 vCPUs (AMD EPYC 9755).", "search for the weakest cut, on the learned potential PET-MAD (114 atoms): 84 s on 16 vCPUs (AMD EPYC).", "r²SCAN relaxation and single point of the cleaved cell, in our DFT code (114 atoms): 3,379 s on 32 vCPUs (Intel Xeon).", "PBEsol relaxation of the bulk, in our DFT code (1 atoms): 13 s on 16 vCPUs (AMD EPYC).", "PBEsol single points of the bicrystal and the perfect crystal, in our DFT code (114 atoms): 6,655 s on 16 vCPUs (Intel Xeon).", "PBEsol single point of the cleaved cell, in our DFT code (114 atoms): 1,849 s on 32 vCPUs (AMD EPYC 9755).", "RPBE relaxation of the bulk, in our DFT code (1 atoms): 14 s on 16 vCPUs (AMD EPYC).", "RPBE single points of the bicrystal and the perfect crystal, in our DFT code (114 atoms): 1,961 s on 16 vCPUs (AMD EPYC).", "RPBE single point of the cleaved cell, in our DFT code (114 atoms): 2,161 s on 32 vCPUs (AMD EPYC 9755).", "r²SCAN single points of the bicrystal and the perfect crystal, in our DFT code, in which at least one calculation stopped for want of memory: 1,739 s on 32 vCPUs (AMD EPYC).", "r²SCAN single points of the bicrystal and the perfect crystal, in our DFT code (210 atoms): 115 s on one H100.", "search for the perfect crystal's weakest flat cut, on the learned potential PET-MAD (51 atoms): 22 s on 8 vCPUs (AMD EPYC).", "r²SCAN relaxation and single point of the cleaved cell, in our DFT code (51 atoms): 1,285 s on 16 vCPUs (Intel Xeon)."]}